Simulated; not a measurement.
{"formula": "Ti2CrCoRh2Al2", "space_group": "P-4m2", "property": "optical response and colour of a metal", "method": {"name": "r²SCAN", "program": "dft", "known_error": "In our tests on 21 metals, its reflectance near 633 nm missed the measured one by 4 percentage points in the median, but by 19 to 28 in copper, TiN and AuAl₂, and in an earlier test by 38 in VN."}, "notes": ["The spectrum is that of independent particles, without local fields or spin–orbit coupling. The free electrons' damping isn't calculated, but taken as 0.1 eV. The transitions between bands are smeared by 0.1 eV, and their lifetimes, which would smooth peaks and dips, are left out.", "A reflectance is a flat surface's at normal incidence, and the colour is that of its mirror reflection in daylight. They and ε are means over polarisations. The film is free-standing and has that mean ε, and the sunlight is AM1.5G. The sphere is far smaller than the wavelength, and a value for a range is a mean over photon energy.", "These are the figures of the magnetic order that is given, and can change much with that order. The plasma energy and colour can be far off if the moments are false.", "The remaining notes are on the crystal's structure and ground state.", "r²SCAN puts the magnetic metals Cr, Fe and Co too low in energy beside many of their compounds, so one that has been made can seem unstable, most of all where that element is among its competing phases.", "r²SCAN can give a metal moments that are too large, or that the real one lacks, and can choose the wrong order."], "caution": "Some of these results are doubtful; see the notes after them.", "structure": {"cell": {"a": 4.255, "c": 6.069}, "sites": [["Ti", "2g", 0, 0.5, 0.2559], ["Cr", "1a", 0, 0, 0], ["Co", "1c", 0.5, 0.5, 0.5], ["Rh", "1b", 0.5, 0.5, 0], ["Rh", "1d", 0, 0, 0.5], ["Al", "2g", 0, 0.5, 0.7402]], "relaxed_in": "r²SCAN", "starting_structure": "a calculated one from the Open Quantum Materials Database"}, "values": {"unscreened_plasma_energy_of_free_electrons_eV": null, "polarisation_of_plasmon_and_onset": "none, as they are those of the mean ε", "lowest_plasmon_eV": null, "interband_onset_eV": null, "reflectance_percent": {"450 nm": 51, "550 nm": 52, "633 nm": 51, "650 nm": 51}, "permittivity_at_633_nm": {"ε1": 15, "ε2": 24}, "interband_ε2": {"0.5 eV": 22, "0.75 eV": 31, "1 eV": 27, "1.25 eV": 25, "1.5 eV": 24, "2 eV": 24, "3 eV": 23, "5 eV": 10}, "colour_CIELAB": {"L*": 77, "a*": 0, "b*": 0, "C*": 0}, "sunlight_absorbed_by_an_opaque_piece_percent": 47, "daylight_through_a_10_nm_film_percent": 18, "width_of_hyperbolic_range_eV": 0.0, "absorption_of_a_small_sphere_in_water_um2_per_um3": {"400 to 700 nm": 8.9, "700 to 1350 nm": 3.3}, "mean_interband_ε2_from_800_to_2500_nm": 27}, "ground_state": {"method": "r²SCAN", "program": "dft", "energy_above_hull_meV_per_atom": 10, "magnetic_order": "ferrimagnetic"}, "notes_on_the_results": {"notes": ["In this method it is a semimetal, whose few free carriers depend on how the Fermi level is smeared. Their plasma energy comes out about 1.0 eV, which is too rough to count as a value, and the plasmon gets none either.", "Up to 8 eV, the mean ε₂ of the transitions between bands has a local peak of 32 at 0.8 eV. It is already over 1 at 0.3 eV, the lowest energy that is looked at, so no onset is given.", "At 633 nm, depending on the polarisation, it reflects 54% across c and 47% along c, a contrast of 7 points.", "The absorption of a small sphere of it in water has no strong, clear peak between 0.5 and 5 eV, but rises to 54 μm² per μm³ by 5 eV. The sphere's plasmon needs ε₁ near −3.5 and a small ε₂.", "From 3.24 eV to 3.48 eV, ε₁ is negative for one polarisation and positive for another. But to count as hyperbolic it has to be larger in size than ε₂ in both, and no such range is 0.05 eV wide. Within that stretch it comes nearest at 3.36 eV, where ε is 0.98 + 19i across c and −0.51 + 19i along c."]}, "run_times": {"this_property": ["r²SCAN single point with independent-particle optics (8 atoms, 768 k-points, 384-point k-mesh for the optics, 113 bands, k·p interpolation between the k-points, spin-polarised): 3.0 min on 4 vCPUs (AMD EPYC)."]}}